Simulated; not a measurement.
{"series": "Ions by the loss of F from ZrMeFₙ, in the gas", "what_changes": "the number of F ligands, n", "about": "These values are gathered from the members' own records, and the series may have further members that aren't given here. A pair of members is compared in the methods that have both. The methods disagree on it if two put it in opposite orders, each by more than any stated margin, and it's otherwise too close to tell if one is within that margin. Signs are counted likewise. A percentage is null where the mean size is within the margin. Agreement between methods doesn't show that they're right.", "quantities": [{"quantity": "the threshold at 0 K of dissociative attachment, with the electron on what is lost, in eV", "methods_and_checks": ["A threshold is the least energy that an electron has to bring for the parts at rest, with no barrier or resonance calculated, and a negative one means that the step gives out energy. Single points in PySCF, in a triple-zeta basis with diffuse functions (quadruple zeta for CCSD(T)), on ωB97X-D3(BJ) structures, with a shared spin–orbit shift and, unless the value is vertical, zero-point energy. A member may never have been made. Each ion has the lowest form that any start reached. Other isomers weren't searched for, and may lie lower. Thresholds of attachment aren't checked against measurements."], "members": [{"member": "e⁻ + ZrMeF → ZrMe + F⁻", "note": "The methods disagree on the spin of ZrMe: the quartet is lower in PBE0-D3(BJ) and r²SCAN-D4, by up to 0.15 eV. The relaxed ZrMe is taken as the doublet in every method. The singlet of ZrMeF lies too close to its triplet to be sure of its spin. Its own record has more doubts.", "ωB97M-V": 3.31, "PBE0-D3(BJ)": 3.48, "r²SCAN-D4": 3.53, "B2GP-PLYP-D3(BJ)": 3.37, "CCSD(T)": 3.28}, {"member": "e⁻ + ZrMeF2 → ZrMeF + F⁻", "note": "The singlet of ZrMeF lies too close to its triplet to be sure of its spin.", "ωB97M-V": 3.64, "PBE0-D3(BJ)": 3.57, "r²SCAN-D4": 3.63, "B2GP-PLYP-D3(BJ)": 3.63, "CCSD(T)": 3.69}, {"member": "e⁻ + ZrMeF3 → ZrMeF2 + F⁻", "ωB97M-V": 3.52, "PBE0-D3(BJ)": 3.49, "r²SCAN-D4": 3.55, "B2GP-PLYP-D3(BJ)": 3.5, "CCSD(T)": 3.55}], "agreement": {"margin": 0.05, "all methods": {"on_each_member's_sign": {"agree": 3, "disagree": 0}, "on_each_pair's_order": {"agree": 2, "disagree": 0, "too_close_to_tell": 1}}, "PBE0-D3(BJ) against ωB97M-V": {"on_each_member's_sign": {"agree": 3, "disagree": 0}, "on_each_pair's_order": {"agree": 2, "disagree": 0, "too_close_to_tell": 1}, "mean_difference": 0.0233, "mean_absolute_difference_as_percent_of_the_mean_size": 2.6, "mean_absolute_difference_in_changes_between_members_as_percent_of_their_mean_size": 72.7}, "r²SCAN-D4 against ωB97M-V": {"on_each_member's_sign": {"agree": 3, "disagree": 0}, "on_each_pair's_order": {"agree": 2, "disagree": 0, "too_close_to_tell": 1}, "mean_difference": 0.08, "mean_absolute_difference_as_percent_of_the_mean_size": 2.5, "mean_absolute_difference_in_changes_between_members_as_percent_of_their_mean_size": 69.7}, "B2GP-PLYP-D3(BJ) against ωB97M-V": {"on_each_member's_sign": {"agree": 3, "disagree": 0}, "on_each_pair's_order": {"agree": 3, "disagree": 0}, "mean_difference": 0.01, "mean_absolute_difference_as_percent_of_the_mean_size": 0.9, "mean_absolute_difference_in_changes_between_members_as_percent_of_their_mean_size": 24.2}, "CCSD(T) against ωB97M-V": {"on_each_member's_sign": {"agree": 3, "disagree": 0}, "on_each_pair's_order": {"agree": 3, "disagree": 0}, "mean_difference": 0.0167, "mean_absolute_difference_as_percent_of_the_mean_size": 1.1, "mean_absolute_difference_in_changes_between_members_as_percent_of_their_mean_size": 24.2}}}, {"quantity": "the threshold at 0 K of dissociative ionisation, in eV", "methods_and_checks": ["A threshold is the least energy that an electron has to bring for the parts at rest, with no barrier or resonance calculated, and a negative one means that the step gives out energy. Single points in PySCF, in a triple-zeta basis with diffuse functions (quadruple zeta for CCSD(T)), on ωB97X-D3(BJ) structures, with a shared spin–orbit shift and, unless the value is vertical, zero-point energy. A member may never have been made. Each ion has the lowest form that any start reached. Other isomers weren't searched for, and may lie lower. The check that follows covers only the members that are marked as within it. On 16 measured thresholds of dissociative ionisation (of halomethanes, three hydrides and three carbonyls), ωB97M-V is off by a mean of 0.25 eV (2.1%), which passes the limit of 3% that was set beforehand, as do its trends."], "members": [{"member": "e⁻ + ZrMeF → ZrMe⁺ + F + 2 e⁻", "note": "The singlet of ZrMeF lies too close to its triplet to be sure of its spin.", "ωB97M-V": 12.85, "PBE0-D3(BJ)": 12.79, "r²SCAN-D4": 12.95, "B2GP-PLYP-D3(BJ)": 12.81, "CCSD(T)": 12.9}, {"member": "e⁻ + ZrMeF2 → ZrMeF⁺ + F + 2 e⁻", "ωB97M-V": 13.56, "PBE0-D3(BJ)": 13.45, "r²SCAN-D4": 13.57, "B2GP-PLYP-D3(BJ)": 13.59, "CCSD(T)": 13.67}, {"member": "e⁻ + ZrMeF3 → ZrMeF2⁺ + F + 2 e⁻", "ωB97M-V": 14.11, "PBE0-D3(BJ)": 13.96, "r²SCAN-D4": 14.04, "B2GP-PLYP-D3(BJ)": 14.15, "CCSD(T)": 14.21}], "agreement": {"margin": 0.05, "all methods": {"on_each_member's_sign": {"agree": 3, "disagree": 0}, "on_each_pair's_order": {"agree": 3, "disagree": 0}}, "PBE0-D3(BJ) against ωB97M-V": {"on_each_member's_sign": {"agree": 3, "disagree": 0}, "on_each_pair's_order": {"agree": 3, "disagree": 0}, "mean_difference": -0.107, "mean_absolute_difference_as_percent_of_the_mean_size": 0.8, "mean_absolute_difference_in_changes_between_members_as_percent_of_their_mean_size": 7.1}, "r²SCAN-D4 against ωB97M-V": {"on_each_member's_sign": {"agree": 3, "disagree": 0}, "on_each_pair's_order": {"agree": 3, "disagree": 0}, "mean_difference": 0.0133, "mean_absolute_difference_as_percent_of_the_mean_size": 0.4, "mean_absolute_difference_in_changes_between_members_as_percent_of_their_mean_size": 13.5}, "B2GP-PLYP-D3(BJ) against ωB97M-V": {"on_each_member's_sign": {"agree": 3, "disagree": 0}, "on_each_pair's_order": {"agree": 3, "disagree": 0}, "mean_difference": 0.01, "mean_absolute_difference_as_percent_of_the_mean_size": 0.3, "mean_absolute_difference_in_changes_between_members_as_percent_of_their_mean_size": 6.3}, "CCSD(T) against ωB97M-V": {"on_each_member's_sign": {"agree": 3, "disagree": 0}, "on_each_pair's_order": {"agree": 3, "disagree": 0}, "mean_difference": 0.0867, "mean_absolute_difference_as_percent_of_the_mean_size": 0.6, "mean_absolute_difference_in_changes_between_members_as_percent_of_their_mean_size": 4.8}}}, {"quantity": "the threshold at 0 K of dissociative attachment, with the electron on what remains, in eV", "methods_and_checks": ["A threshold is the least energy that an electron has to bring for the parts at rest, with no barrier or resonance calculated, and a negative one means that the step gives out energy. Single points in PySCF, in a triple-zeta basis with diffuse functions (quadruple zeta for CCSD(T)), on ωB97X-D3(BJ) structures, with a shared spin–orbit shift and, unless the value is vertical, zero-point energy. A member may never have been made. Each ion has the lowest form that any start reached. Other isomers weren't searched for, and may lie lower. Thresholds of attachment aren't checked against measurements."], "members": [{"member": "e⁻ + ZrMeF → ZrMe⁻ + F", "note": "The singlet of ZrMeF lies too close to its triplet to be sure of its spin. In the reference determinant of B2GP-PLYP-D3(BJ), ZrMe⁻ is a mixture of spins (⟨S²⟩ is 2.21, against 2.00 for a pure triplet), which makes B2GP-PLYP-D3(BJ) less sure.", "ωB97M-V": 6.03, "PBE0-D3(BJ)": 6.01, "r²SCAN-D4": 6.12, "B2GP-PLYP-D3(BJ)": 6.12, "CCSD(T)": 5.93}, {"member": "e⁻ + ZrMeF2 → ZrMeF⁻ + F", "note": "In the reference determinant of B2GP-PLYP-D3(BJ), ZrMeF⁻ is a mixture of spins (⟨S²⟩ is 1.04, against 0.75 for a pure doublet), which makes B2GP-PLYP-D3(BJ) less sure.", "ωB97M-V": 6.09, "PBE0-D3(BJ)": 6.06, "r²SCAN-D4": 6.18, "B2GP-PLYP-D3(BJ)": 6.18, "CCSD(T)": 6.0}, {"member": "e⁻ + ZrMeF3 → ZrMeF2⁻ + F", "ωB97M-V": 6.06, "PBE0-D3(BJ)": 6.02, "r²SCAN-D4": 6.2, "B2GP-PLYP-D3(BJ)": 6.03, "CCSD(T)": 5.95}], "agreement": {"margin": 0.05, "all methods": {"on_each_member's_sign": {"agree": 3, "disagree": 0}, "on_each_pair's_order": {"agree": 0, "disagree": 1, "too_close_to_tell": 2}}, "PBE0-D3(BJ) against ωB97M-V": {"on_each_member's_sign": {"agree": 3, "disagree": 0}, "on_each_pair's_order": {"agree": 0, "disagree": 0, "too_close_to_tell": 3}, "mean_difference": -0.03, "mean_absolute_difference_as_percent_of_the_mean_size": 0.5, "mean_absolute_difference_in_changes_between_members_as_percent_of_their_mean_size": null}, "r²SCAN-D4 against ωB97M-V": {"on_each_member's_sign": {"agree": 3, "disagree": 0}, "on_each_pair's_order": {"agree": 1, "disagree": 0, "too_close_to_tell": 2}, "mean_difference": 0.107, "mean_absolute_difference_as_percent_of_the_mean_size": 1.8, "mean_absolute_difference_in_changes_between_members_as_percent_of_their_mean_size": null}, "B2GP-PLYP-D3(BJ) against ωB97M-V": {"on_each_member's_sign": {"agree": 3, "disagree": 0}, "on_each_pair's_order": {"agree": 1, "disagree": 0, "too_close_to_tell": 2}, "mean_difference": 0.05, "mean_absolute_difference_as_percent_of_the_mean_size": 1.2, "mean_absolute_difference_in_changes_between_members_as_percent_of_their_mean_size": null}, "CCSD(T) against ωB97M-V": {"on_each_member's_sign": {"agree": 3, "disagree": 0}, "on_each_pair's_order": {"agree": 1, "disagree": 0, "too_close_to_tell": 2}, "mean_difference": -0.1, "mean_absolute_difference_as_percent_of_the_mean_size": 1.7, "mean_absolute_difference_in_changes_between_members_as_percent_of_their_mean_size": null}}}]}